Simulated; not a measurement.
{"formula": "RbGeH3", "space_group": "P2_1/m", "property": "effective masses", "method": {"name": "r²SCAN without spin–orbit coupling or phonons, as the bare bands' conductivity masses, averaged over each edge's carriers at 300 K", "program": "The DFT code and BoltzTraP2 26.3.1", "known_error": "In our tests against HSE06 with spin–orbit coupling, r²SCAN's mean masses were 8% off for the electrons of 12 semiconductors and 13% off for the holes of nine, which were mostly too light."}, "notes": ["A carrier's mass is the harmonic mean over directions.", "The distance to the next band is the least at one k-point, among the states within 0.1 eV of the edge.", "Coordinates of k are in the reciprocal axes of the conventional cell.", "The remaining notes are on the crystal's structure and ground state.", "The gap in r²SCAN is typically 20 to 30% too narrow, by our tests."], "structure": {"cell": {"a": 4.961, "b": 5.593, "c": 7.283, "beta": 110.74}, "sites": [["Rb", "2e", 0.1387, 0.25, 0.2508], ["Ge", "2e", 0.3828, 0.25, 0.8187], ["H", "2e", 0.7129, 0.25, 0.8377], ["H", "4f", 0.3061, 0.0434, 0.6553]], "relaxed_in": "r²SCAN", "starting_structure": "a calculated one, made by putting other elements into a structure from the Materials Project or the Crystallography Open Database and relaxing it with the learned potential PET-OMat"}, "values": {"electron_mass_mₑ": 0.64, "electron_masses_by_direction_mₑ": {"at 4° from the normal to the bc plane": 0.41, "along b": 0.65, "at 4° from c": 1.4}, "electron_density_of_states_mass_mₑ": 0.72, "effective_density_of_conduction_states_at_300_K_per_cm3": 1.5e+19, "conduction_bottom_at": "zone-boundary point k = (0, 0, 0.5)", "distance_to_the_next_conduction_band_eV": 0.58, "hole_mass_mₑ": 1.2, "hole_masses_by_direction_mₑ": {"along [10−1]": 0.66, "at 22° from [101]": 2.1, "along b": 2.2}, "hole_density_of_states_mass_mₑ": 1.4, "effective_density_of_valence_states_at_300_K_per_cm3": 4.2e+19, "valence_top_at": "Γ", "distance_to_the_next_valence_band_eV": 0.67}, "ground_state": {"method": "r²SCAN", "program": "dft", "energy_above_hull_meV_per_atom": 0, "magnetic_order": "none"}, "run_times": {"this_property": ["r²SCAN single point with band energies (10 atoms, 48 k-points, bands at 84 k-points): 9 s on 4 vCPUs (AMD EPYC).", "r²SCAN single point with band energies, 4 runs (10 atoms, 48 k-points): from 6 s (bands at 289 k-points) to 8 s (bands at 320 k-points) on 16 vCPUs, summing to 27 s.", "BoltzTraP2, band interpolation and Boltzmann transport (10 atoms, 4 bands, 595 irreducible k-points): 5 s on 4 vCPUs (Intel Xeon).", "Together these used 8.1 vCPU-minutes."]}}